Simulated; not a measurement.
{"series": "The size of Ni on a site of Zn in crystals with a gap, at the charge -1", "what_changes": "the host", "about": "These values are gathered from the members' own records, and the series may have further members that aren't given here. A pair of members is compared in the methods that have both. The methods disagree on it if two put it in opposite orders, each by more than any stated margin, and it's otherwise too close to tell if one is within that margin. Signs are counted likewise. A percentage is null where the mean size is within the margin. Agreement between methods doesn't show that they're right.", "quantities": [{"quantity": "the relaxation volume with the Fermi level tied to the valence band's edge, in Å³", "methods_and_checks": ["Plane-wave PAW DFT, from supercells' stresses, with each method on its own lattice. Against measurements, and as a share of their mean size, HSE06 missed the volumes of 12 dopants in Si, Ge, GaAs and diamond by 20% on average, the pressure shifts of 16 levels in Si, Ge, GaAs and InP by 19%, and the traceless dipoles of 6 defects in Si and diamond by 26%, with every clear sign right. Most of those levels' shifts are largely the band's own. No other host was checked, and so no oxide or nitride."], "members": [{"member": "zinc-blende ZnS", "HSE06": -4.4, "DD-r²SCAN": -4.5, "r²SCAN": -5.9}, {"member": "zinc-blende ZnSe", "HSE06": -4.7, "DD-r²SCAN": -4.8, "r²SCAN": -6.0}, {"member": "zinc-blende ZnTe", "HSE06": -8.2, "DD-r²SCAN": -8.5, "r²SCAN": -10.1}], "agreement": {"margin": 0.7, "all methods": {"on_each_member's_sign": {"agree": 3, "disagree": 0}, "on_each_pair's_order": {"agree": 2, "disagree": 0, "too_close_to_tell": 1}}, "DD-r²SCAN against HSE06": {"on_each_member's_sign": {"agree": 3, "disagree": 0}, "on_each_pair's_order": {"agree": 2, "disagree": 0, "too_close_to_tell": 1}, "mean_difference": -0.167, "mean_absolute_difference_as_percent_of_the_mean_size": 2.9, "mean_absolute_difference_in_changes_between_members_as_percent_of_their_mean_size": 5.3}, "r²SCAN against HSE06": {"on_each_member's_sign": {"agree": 3, "disagree": 0}, "on_each_pair's_order": {"agree": 2, "disagree": 0, "too_close_to_tell": 1}, "mean_difference": -1.57, "mean_absolute_difference_as_percent_of_the_mean_size": 27.2, "mean_absolute_difference_in_changes_between_members_as_percent_of_their_mean_size": 15.8}}}]}